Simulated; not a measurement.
{"formula": "PbInF4", "space_group": "P-1", "property": "refractive index and optical absorption", "method": {"name": "r²SCAN by independent particles, moved to HSE06's gap, without excitons, local fields, phonons or spin–orbit coupling", "program": "dft", "known_error": "In our tests on 54 crystals with direct gaps over 1.2 eV, it missed the refractive index measured below the gap by 3% on average, while Abbe numbers were about a quarter too high, and absorption near the edge was often only half the measured."}, "notes": ["If p, d or f levels of Pb form a band edge, spin–orbit coupling mixes them, which can brighten a weak or forbidden transition, though not one that parity forbids, and can shrink the spread between polarisations.", "The onsets share the error of HSE06's gap. In our tests on ten halides of Tl or Pb, HSE06 without spin–orbit coupling missed the measured gap by 0.3 eV on average, either way.", "In our tests on five halides of Tl or Pb, HSE06's gap with the coupling was 0.4 to 1.0 eV narrower than the measured one.", "Coordinates of k are in the reciprocal axes of the conventional cell.", "The remaining notes are on the crystal's structure and ground state.", "Without spin–orbit coupling, the gap in r²SCAN of a halide of Tl or Pb is typically about 10% too narrow.", "With spin–orbit coupling a gap in r²SCAN is usually too narrow, so it needn't be nearer the real one than the gap without."], "caution": "Some of these results are doubtful; see the notes after them.", "values": {"refractive_index_at_long_wavelengths": 1.79, "electronic_permittivity": 3.21, "refractive_index_at_589_nm": 1.84, "refractive_index_at_589_nm_by_polarisation": {"at 40° from b": 1.83, "at 55° from b": 1.84, "at 29° from a": 1.86}, "birefringence_at_long_wavelengths": 0.025, "birefringence_at_589_nm": 0.031, "abbe_number": 21, "onset_of_direct_absorption_at_1_per_μm_eV": 3.77, "onset_above_band_gap_eV": 0.06, "onset_of_direct_absorption_at_10_per_μm_eV": 4.07, "direct_absorption_at_589_nm_per_μm": 0, "efficiency_of_an_ideal_solar_cell_0.5_μm_thick_by_direct_absorption_percent": 0.3}, "structure": {"cell": {"a": 5.661, "b": 5.748, "c": 7.29, "alpha": 111.31, "beta": 108.65, "gamma": 94.26}, "sites": [["Pb", "2i", 0.2465, 0.7847, 0.5238], ["In", "1a", 0, 0, 0], ["In", "1e", 0.5, 0.5, 0], ["F", "2i", 0.0382, 0.0998, 0.7567], ["F", "2i", 0.0478, 0.6465, 0.8205], ["F", "2i", 0.3917, 0.1312, 0.163], ["F", "2i", 0.4211, 0.2088, 0.5999]], "relaxed_in": "r²SCAN", "starting_structure": "a calculated one from the Alexandria database"}, "ground_state": {"method": "r²SCAN", "program": "dft", "energy_above_hull_meV_per_atom": 63, "magnetic_order": "none"}, "notes_on_the_results": {"notes": ["Every transition is moved up by 0.65 eV, which makes the least direct gap 3.75 eV, as in HSE06. The band gap in HSE06 is 3.72 eV, and without phonons nothing is absorbed between the two.", "The transition across r²SCAN's least direct gap, at a point near k = (−0.5, 0.44, 0.28), is weak: its Kane energy 2|p|²/m is 0.35 eV, as a mean over polarisations. The first transition at that point whose mean Kane energy is 1 eV or more lies 1.40 eV higher.", "Some polarisation reaches 1 per μm at 3.75 eV, and at 3.99 eV all of them do, a spread of 0.24 eV. The first polarisation lies at 31° from c and the last at 44° from b, 82° apart.", "Up to 11 eV, the mean ε₂, smoothed by 0.1 eV, has peaks of 1.6 at 4.2 eV, 1.6 at 4.9 eV, 3.6 at 7.3 eV and 3.6 at 8.2 eV.", "Spin–orbit coupling, which is left out, narrows the least direct gap by 0.27 eV, and may move the onsets by as much."]}, "run_times": {"this_property": ["HSE06 single point with band energies (12 atoms, 36 k-points, bands at 8 k-points): 31 s on 16 vCPUs (Intel Xeon).", "r²SCAN single point with independent-particle optics (12 atoms, 96 k-points, 48-point k-mesh for the optics, 97 bands, k·p interpolation between the k-points): 70 s on 4 vCPUs (Intel Xeon).", "r²SCAN single point with independent-particle optics (12 atoms, 96 k-points, 1 k-point for the optics, 21 empty bands): 38 s on 4 vCPUs (Intel Xeon).", "Together these used 15 vCPU-minutes."]}}